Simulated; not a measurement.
{"formula": "FeAl2O4", "space_group": "I4_1/amd", "property": "orbital make-up of the electronic states", "method": {"name": "r²SCAN+U (U = 2.5 eV on Fe), with Löwdin's projections of the states", "program": "our DFT code", "known_error": "In our tests on eleven compounds of Cr to Ni, VASP's U, which acts on other orbitals than our DFT code's, gave the d states 1 to 9 points more of the valence edge, in one made the lowest empty state another band's, and moved the d states' centre up by up to 0.4 eV and the anion's p down by up to 0.6 in the five where those were compared, while another choice of orbitals often changes a share by 10 to 60% of itself."}, "notes": ["Our DFT code projects the states on free atoms' orbitals, made orthogonal by Löwdin's method, and our own script averages over energy, so counts and shares are approximate.", "A shell's centre is the mean energy of the middle 80% of its filled states, over all its element's atoms, and its marks are the means around their 10% and 90% points. Its count includes its share of the bonds, so a formally empty shell has one too.", "What a shell has below the lowest energy that is counted, as in the 2s bands of N, O and F, is left out, so its count can be short.", "Energies are from the valence-band top, and states are counted down to −12 eV. A shell may have gaps between its marks, so its centre is a mean and needn't be a level. Weight in a distant band can pull a mark far out, and the centre too.", "The U lowers the filled states of the shell that it acts on and raises the empty ones, so these figures depend on its size.", "The shares of the highest filled and the lowest empty state are means over any states that are degenerate with them. Those within 0.3 eV can differ, since a flatter band nearby can outweigh that state.", "The rest of the states lies in shells that aren't named, such as most elements' outer s, or in no orbital, as between the atoms. At the lowest empty state it is so large that the named shells are a poor description. Most metals' empty p shells aren't projected on, so their neighbours' counts and shares take in part of that weight.", "The remaining notes are on the crystal's structure and ground state.", "In our tests on oxides, the gap in r²SCAN with a U missed measured ones by 0.5 eV on average, and was about as often too wide as too narrow.", "r²SCAN+U can choose the wrong magnetic order, or give one to a crystal that really has none.", "With a U, an order of the d orbitals can distort a crystal far more than it really does."], "caution": "The crystal's structure or ground state is in some doubt; see the notes after the results.", "values": {"filled_shells": {"Fe 3d": {"electrons_per_atom": 6.2, "centre_eV": -3.52, "lower_mark_eV": -6.5, "upper_mark_eV": -0.5}, "Al 3p": {"electrons_per_atom": 0.7, "centre_eV": -5.92, "lower_mark_eV": -7.5, "upper_mark_eV": -3.8}, "O 2p": {"electrons_per_atom": 5.2, "centre_eV": -4.95, "lower_mark_eV": -7.6, "upper_mark_eV": -2.8}}, "shares_within_0.3_eV_of_the_valence_band_top_percent": {"Fe 3d": 89, "O 2p": 9, "the rest": 1}, "shares_within_0.3_eV_of_the_conduction_band_bottom_percent": {"Fe 3d": 93, "O 2p": 3, "Al 3p": 1, "the rest": 3}, "shares_of_the_highest_filled_state_percent": {"Fe 3d": 85, "O 2p": 14, "the rest": 1}, "shares_of_the_lowest_empty_state_percent": {"Fe 3d": 27, "O 2p": 1, "the rest": 72}}, "structure": {"origin_choice": 2, "cell": {"a": 5.716, "c": 8.294}, "sites": [["Fe", "4a", 0, 0.75, 0.125], ["Al", "8d", 0, 0, 0.5], ["O", "16h", 0, 0.0284, 0.2682]], "relaxed_in": "r²SCAN+U (U = 2.5 eV on Fe)", "starting_structure": "a calculated one from the Materials Project"}, "ground_state": {"method": "r²SCAN+U", "program": "our DFT code", "energy_above_hull_meV_per_atom": 0, "magnetic_order": "antiferromagnetic"}, "notes_on_the_results": {"notes": ["The remaining notes are on the crystal's structure and ground state.", "The crystal's relaxation began in space group Fd-3m with 14 atoms in the primitive cell, and didn't keep that symmetry.", "The lowest calculated mixture of competing phases rests on the fitted energy of Fe, with which that metal's compounds are usually off by 0.1 eV for each of its atoms, and seldom by over 0.3. Alloys and other metal-rich compounds of Fe are left out in r²SCAN+U, and one of them might lower the mixture.", "The electrons with a U may settle in several states, and this is the lowest that a search found in this cell."]}, "run_times": {"this_property": ["Our DFT code, r²SCAN+U single point with density of states (14 atoms, 6×6×6 k-mesh, 14×14×14 k-mesh for the density of states, spin-polarised): 46 s on 16 vCPUs (AMD EPYC)."]}}